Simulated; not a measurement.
{"title": "On fluorinated β-Ga₂O₃(010), with 11.6 F per nm², one Ga atom takes 2 CH₃ in exchange for the surface's halide", "sort": "ligand exchange", "process": "A model of a step in thermal atomic layer etching. Materials and reagents are varied systematically, so this pair needn't be a known or workable etch.", "surface": "fluorinated β-Ga₂O₃(010), with 11.6 F per nm². The reacting atom is one of the top Ga atoms, chosen for its bonds to F. It starts with 3 F and 2 O as neighbours, of which no F is terminal.", "notation": "Each energy is that of its equation's right side less the left, so it's negative where energy is released. What isn't in square brackets is a gas.", "series": [{"series": "On fluorides and fluorinated surfaces, a metal atom takes 2 CH₃ in exchange for the surface's halide", "what_changes": "the surface", "here": "fluorinated β-Ga₂O₃(010), with 11.6 F per nm²"}, {"series": "On fluorinated β-Ga₂O₃(010), with 11.6 F per nm², one Ga atom takes 2 of an anionic ligand in exchange for the surface's halide", "what_changes": "the ligand", "here": "CH₃"}, {"series": "On fluorinated β-Ga₂O₃(010), with 11.6 F per nm², one Ga atom takes one CH₃ after another", "what_changes": "their number", "here": 2}], "method": {"slab": "The slab was cut from the bulk crystal, with 6 planes, of which the lowest 2 are held. Some of the top layer's O were each exchanged for two F, at places that were sought with the learned potential PET-MAD and ranked in r²SCAN+rVV10. Its back has the same ending, which is held too. For this record DFT relaxed all but the 48 held atoms of the slab's 136 (Ga₄₈O₅₆F₃₂), in a periodic cell of 11.59 by 12.21 Å at 104° (1.37 nm²) that is 30 Å high.", "dft": "Plane-wave PAW DFT in our DFT code, with a cutoff of 570 eV (around which the plane waves fade out), the Γ point alone, Gaussian smearing of 0.02 eV and a dipole correction. Each gas is one molecule in a box, at the same cutoff. Structures were converged on r²SCAN+rVV10's own forces, to 0.03 eV/Å unless a doubt says otherwise, by our optimiser, in which a learned potential only chooses the next point. Each energy is then a single point with a search for lower electronic states, magnetic ones included. The values in HSE06-D3(BJ), rev-vdW-DF2, RPBE and ωB97M-V are such single points on r²SCAN+rVV10's structures, and not those methods' own minima or saddles. RPBE has no dispersion term, so can put a state that dispersion binds, as it does a large adsorbed molecule, far too high.", "search": "Each changed surface was searched with the potential PET-MAD-S 1.6, learned from r²SCAN without spin, with D3(BJ) added, in 144 to 624 relaxations from random starts, short hot dynamics, ligands placed anew and hops of anions. Only forms in which every ligand is whole and bonded to the reacting atom, and no other metal atom has moved by over 1.6 Å, were counted. Those counts include a deeper search, from new starts and with more moves of anions, for the surface with 2 CH₃ on its Ga atom and 2 F fewer and the surface without its Ga atom and 3 F. The vacancy was also searched without the limit on moves. More starts were then made from these states' forms and their relatives' (with other ligands, or more or fewer, on this slab or a like one), and most were first relaxed and ranked with a second learned potential. Such a start led DFT to the given form of [the surface with 2 CH₃ on its Ga atom and 2 F fewer]. This record's counts and times leave out that ranking, and the starts that weren't kept. Molecules' shapes and spins were searched with the learned potential OrbMol-v2. DFT relaxed the lowest one or few of each, and its own lowest is given. A lower form may exist."}, "known_errors": ["This sort missed our check against the temperatures at which chlorosilanes and TiCl₄ begin to etch fluoride powders, which tests only an order. Over 17 cases, the energy of an atom's whole removal from one flat face in r²SCAN+rVV10 put 28 of 38 like pairs (74%) in the measured order, where the mark was 75% and chance gives 50%. Those cases rest on seven slabs, and no other ligand or sort of surface was tested.", "A search with twice the effort and another seed led DFT to a form of one of the changed surfaces over 0.1 eV lower in 11 of 46 repeated cases (by up to 1.33 eV). Those repeats were made without any deeper search. On halides, slabs with 1.5 to 2.1 times the atoms changed 12 cases' energies by 0.076 eV on average (2.1% of their mean size), and by at most 0.22. VASP, on the same structures and where it found the same total moments, changed 26 cases' energies by 0.035 eV on average (1.3% of their mean size), and by at most 0.18. A finer k-mesh changed 24 cases' energies by 0.007 eV on average (0.2% of their mean size), and by at most 0.08.", "With two or more ligands on the atom, one search alone can miss a far lower form. ", "Molecules and crystals passed our check of the changes between like cases, against measured or tabulated enthalpies, which include the vibrations that these energies lack. r²SCAN+rVV10's mean errors, with their shares of the enthalpies' mean size, were 0.17 eV (5%) for 19 sublimations of halides, 0.10 eV (9%) for 13 gaseous dimers and adducts, 0.31 eV (33%) for 9 gas reactions that each exchange two to four F for Cl (half of it from InF₃ alone) and 0.33 eV (35%) for 4 reactions that form gaseous acetylacetonates. In the first two groups its values mostly lie above the enthalpies. On r²SCAN+rVV10's structures the four shares were 4, 8, 50 and 52% in HSE06-D3(BJ); 11, 10, 39 and 46% in rev-vdW-DF2; 43, 42, 41 and 53% in RPBE; 4, 5, 35 and 24% in ωB97M-V.", "Energies are electronic ones, extrapolated to no smearing, with no zero-point, thermal or entropy terms and no spin–orbit coupling. They hold for this slab and coverage, and the slab's size wasn't varied for this case.", "These are differences between minima. No barrier was calculated, nor any decomposition of the ligands, and each gas is the one written molecule, though some would condense or form larger ones."], "values": [{"quantity": "energy to take up the last ligand from its acid", "definition": "[the surface with 1 CH₃ on its Ga atom and 1 F fewer] + CH₄ → [the surface with 2 CH₃ on its Ga atom and 2 F fewer] + HF", "eV": {"r²SCAN+rVV10": 2.23, "HSE06-D3(BJ)": 1.91, "rev-vdW-DF2": 1.9, "ωB97M-V": 2.11}}, {"quantity": "energy for the atom to leave with its ligands", "definition": "[the surface with 2 CH₃ on its Ga atom and 2 F fewer] → [the surface without its Ga atom and 3 F] + GaF(CH₃)₂", "eV": {"r²SCAN+rVV10": 3.31, "HSE06-D3(BJ)": 3.16, "rev-vdW-DF2": 2.8, "ωB97M-V": 3.27}}, {"quantity": "energy for the atom to leave as its plain halide", "definition": "[the starting surface] → [the surface without its Ga atom and 3 F] + GaF₃", "eV": {"r²SCAN+rVV10": 4.97, "HSE06-D3(BJ)": 4.35, "rev-vdW-DF2": 3.98, "RPBE": 2.21, "ωB97M-V": 4.9}, "agreement": "The 4 methods with dispersion agree on the sign, and span 0.99 eV, or 20% of r²SCAN+rVV10's value. RPBE, without dispersion, has the same sign as r²SCAN+rVV10."}, {"quantity": "energy of the whole removal from this site", "definition": "[the starting surface] + 2 CH₄ → [the surface without its Ga atom and 3 F] + GaF(CH₃)₂ + 2 HF", "eV": {"r²SCAN+rVV10": 6.6, "HSE06-D3(BJ)": 5.77, "rev-vdW-DF2": 5.46, "RPBE": 3.72, "ωB97M-V": 6.39}, "agreement": "The 4 methods with dispersion agree on the sign, and span 1.14 eV, or 17% of r²SCAN+rVV10's value. RPBE, without dispersion, has the same sign as r²SCAN+rVV10."}, {"quantity": "energy of the vacancy's healing", "definition": "[the surface without its Ga atom and 3 F] → [the surface without its Ga atom and 3 F, with its other metal atoms free to change sites]", "eV": {"r²SCAN+rVV10": -1.22, "HSE06-D3(BJ)": -1.05, "rev-vdW-DF2": -0.94, "RPBE": -0.64, "ωB97M-V": -1.12}, "agreement": "The 4 methods with dispersion agree on the sign, and span 0.28 eV, or 23% of r²SCAN+rVV10's value. RPBE, without dispersion, has the same sign as r²SCAN+rVV10."}, {"quantity": "dimerisation energy of the product", "definition": "2 GaF(CH₃)₂ → (GaF(CH₃)₂)₂", "eV": {"r²SCAN+rVV10": -1.79, "HSE06-D3(BJ)": -1.61, "rev-vdW-DF2": -1.49, "RPBE": -1.07, "ωB97M-V": -1.71}, "agreement": "The 4 methods with dispersion agree on the sign, and span 0.30 eV, or 17% of r²SCAN+rVV10's value. RPBE, without dispersion, has the same sign as r²SCAN+rVV10."}, {"quantity": "energy to take up the last ligand from another reagent", "definition": "[the surface with 1 CH₃ on its Ga atom and 1 F fewer] + Al(CH₃)₃ → [the surface with 2 CH₃ on its Ga atom and 2 F fewer] + AlF(CH₃)₂", "eV": {"r²SCAN+rVV10": 0.06, "HSE06-D3(BJ)": -0.12, "rev-vdW-DF2": -0.21, "ωB97M-V": -0.01}}, {"quantity": "energy of the whole removal from this site by that reagent", "definition": "[the starting surface] + 2 Al(CH₃)₃ → [the surface without its Ga atom and 3 F] + GaF(CH₃)₂ + 2 AlF(CH₃)₂", "eV": {"r²SCAN+rVV10": 2.26, "HSE06-D3(BJ)": 1.69, "rev-vdW-DF2": 1.26, "RPBE": -0.4, "ωB97M-V": 2.16}, "agreement": "The 4 methods with dispersion agree on the sign, and span 1.00 eV, or 44% of r²SCAN+rVV10's value. RPBE, without dispersion, has the opposite sign to r²SCAN+rVV10."}], "notes": ["With 1 CH₃, 3 of the surface's own F have gone to new sites, and that state's energy includes this, on which the methods can differ much.", "In the search for the surface with 2 CH₃ on its Ga atom and 2 F fewer, the learned potential met a form 1.42 eV below the given one, in which a ligand was no longer bonded to the reacting atom, and which DFT didn't calculate. That form was passed over, so the state may be metastable.", "With 2 CH₃, the Ga atom has moved 4.6 Å from its site, and is already partly removed.", "The energies of leaving and removal are to the vacancy at the atom's own site. Adding the energy of healing gives them once its neighbours have moved."], "states": {"about": "All of these are r²SCAN+rVV10's, unless a key names another method. An atom's number is its place in the cell, and a bonded neighbour is any atom within about 1.3 times the sum of the covalent radii. A slab's gap and edges are those of the whole thin slab at its k-points, surface states and underside included, so they aren't the material's own. Where a molecule has no bound empty level, its LUMO is a state of its box. The dipole is the whole cell's, and is positive where its positive end is on top. Numbers differ from state to state. Positions are those of the reacting atom, its ligands and their bonded neighbours, or of the atoms around a vacancy, with the vacuum along +z.", "each": [{"state": "the starting surface", "formula": "Ga₄₈O₅₆F₃₂", "bonded_neighbours_Å": {"Ga125": "O102 1.85, O116 1.87, F109 1.93, F131 1.94, F129 1.98"}, "bonds_that_tie_it_to_the_surface_Å": {"Ga125": [1.85, 1.87, 1.93, 1.94, 1.98]}, "bader_charges_e": {"Ga125": 2.11}, "gap_eV": {"r²SCAN+rVV10": 3.34, "HSE06-D3(BJ)": 4.58}, "band_edges_from_the_vacuum_eV": {"r²SCAN+rVV10": {"highest_filled": -8.92, "lowest_empty": -5.59}, "HSE06-D3(BJ)": {"highest_filled": -9.83, "lowest_empty": -5.24}}, "dipole_e_Å": 0.0, "positions_Å": "O102 4.33 -0.01 13.62; F109 5.69 2.14 14.81; O116 2.88 2.11 14.84; Ga125 4.26 0.91 15.23; F129 5.79 0.00 16.08; F131 2.89 0.00 16.27"}, {"state": "the surface with 1 CH₃ on its Ga atom and 1 F fewer", "formula": "Ga₄₈CH₃O₅₆F₃₁", "other_starts_relaxed_by_dft_lie_higher_by_eV": [0.4], "bonded_neighbours_Å": {"Ga125": "O116 1.86, O102 1.93, C136 1.92, F109 1.94"}, "bonds_that_tie_it_to_the_surface_Å": {"Ga125": [1.86, 1.93, 1.94]}, "ligands'_bonds_to_metal_atoms_Å": ["CH₃: C136–Ga125 1.92"], "rise_from_its_starting_place_Å": 0.12, "bader_charges_e": {"Ga125": 1.69, "C136": -0.39, "sum over the ligands": -0.22}, "gap_eV": {"r²SCAN+rVV10": 3.12, "HSE06-D3(BJ)": 4.06}, "dipole_e_Å": -0.36}, {"state": "the surface with 2 CH₃ on its Ga atom and 2 F fewer", "formula": "Ga₄₈C₂H₆O₅₆F₃₀", "other_starts_relaxed_by_dft_lie_higher_by_eV": [0.08, 0.28, 0.48, 0.48, 0.48], "bonded_neighbours_Å": {"Ga124": "C135 1.91, C139 1.94, F130 2.00, F134 2.09"}, "bonds_that_tie_it_to_the_surface_Å": {"Ga124": [2.0, 2.09]}, "ligands'_bonds_to_metal_atoms_Å": ["CH₃: C135–Ga124 1.91", "CH₃: C139–Ga124 1.94"], "rise_from_its_starting_place_Å": 2.09, "bader_charges_e": {"Ga124": 1.53, "C135": -0.4, "C139": -0.43, "sum over the ligands": -0.67}, "gap_eV": {"r²SCAN+rVV10": 3.02, "HSE06-D3(BJ)": 3.91}, "band_edges_from_the_vacuum_eV": {"r²SCAN+rVV10": {"highest_filled": -8.29, "lowest_empty": -5.27}, "HSE06-D3(BJ)": {"highest_filled": -8.88, "lowest_empty": -4.97}}, "dipole_e_Å": 0.17, "positions_Å": "Ga124 1.56 -2.13 17.32; F130 2.26 -0.39 16.62; F134 2.54 -3.84 16.60; C135 2.23 -2.09 19.11; H136 1.73 -1.31 19.68; H137 3.30 -1.87 19.08; H138 2.08 -3.05 19.60; C139 0.07 -2.44 16.10; H140 -0.81 -1.91 16.44; H141 -0.13 -3.51 16.06; H142 0.38 -2.06 15.12"}, {"state": "CH₄", "formula": "CH₄", "bonded_neighbours_Å": {"H1": "C2 1.09"}, "bader_charges_e": {"H1": -0.01, "C2": 0.02}}, {"state": "HF", "formula": "HF", "bonded_neighbours_Å": {"H1": "F2 0.92"}, "bader_charges_e": {"H1": 0.72, "F2": -0.72}}, {"state": "the surface without its Ga atom and 3 F", "formula": "Ga₄₇O₅₆F₂₉", "other_starts_relaxed_by_dft_lie_higher_by_eV": [0.31], "bonded_neighbours_Å": {"Ga125": "F129 1.74, O103 1.90, O102 1.94, O115 1.96, O113 2.07", "O115": "Ga117 1.78, Ga99 1.89, Ga125 1.96", "O102": "Ga81 1.84, Ga98 1.87, Ga125 1.94", "Ga117": "F131 1.72, F110 1.94, O115 1.78, O90 1.88", "F129": "Ga125 1.74", "F127": "Ga124 1.72", "Ga97": "O112 1.91, O101 1.92, O85 1.93, O105 2.07, O73 2.13, F110 1.94", "Ga124": "F127 1.72, F109 1.87, O114 1.83, O101 1.87"}, "gap_eV": {"r²SCAN+rVV10": 3.19, "HSE06-D3(BJ)": 4.46}, "dipole_e_Å": -0.48, "positions_Å": "Ga97 4.27 13.74 13.60; O102 1.35 11.76 13.66; O115 -0.17 13.72 14.86; Ga117 1.11 14.94 15.05; Ga124 4.48 10.82 15.21; Ga125 -0.06 11.77 14.98; F127 4.19 11.77 16.62; F129 -0.16 11.69 16.72"}, {"state": "GaF(CH₃)₂", "formula": "GaC₂H₆F", "bonded_neighbours_Å": {"Ga1": "F2 1.77, C3 1.94, C7 1.94"}, "bader_charges_e": {"Ga1": 1.49, "F2": -0.76, "C3": -0.41, "C7": -0.41}, "homo_lumo_gap_eV": {"r²SCAN+rVV10": 5.87, "HSE06-D3(BJ)": 6.65}, "positions_Å": "Ga1 8.03 7.51 8.18; F2 8.15 6.05 7.19; C3 7.70 9.07 7.07; H4 8.49 9.15 6.32; H5 6.76 8.94 6.54; H6 7.66 9.99 7.64; C7 8.26 7.12 10.06; H8 9.24 6.66 10.21; H9 8.18 8.00 10.69; H10 7.51 6.39 10.36"}, {"state": "GaF₃", "formula": "GaF₃", "bonded_neighbours_Å": {"Ga1": "F4 1.72, F2 1.72, F3 1.72"}, "bader_charges_e": {"Ga1": 2.07, "F4": -0.69}}, {"state": "the surface without its Ga atom and 3 F, with its other metal atoms free to change sites", "formula": "Ga₄₇O₅₆F₂₉", "other_starts_relaxed_by_dft_lie_higher_by_eV": [0.27, 0.5], "bonded_neighbours_Å": {"Ga124": "O112 1.88, O114 1.89, O102 1.91, O103 1.95, F127 1.94", "O114": "Ga116 1.81, Ga124 1.89, Ga99 1.94", "O102": "Ga81 1.82, Ga98 1.89, Ga124 1.91", "Ga116": "F130 1.72, F126 1.92, O114 1.81, O90 1.85", "F127": "Ga125 1.87, Ga124 1.94", "Ga97": "O85 1.89, O111 1.89, O101 1.93, O105 2.02, O73 2.20, F126 1.94", "Ga98": "O86 1.87, O112 1.88, O102 1.89, O107 1.96, O74 1.98", "Ga125": "F128 1.86, F127 1.87, F110 1.90, F109 1.90, O103 2.02, O104 2.03"}, "gap_eV": {"r²SCAN+rVV10": 3.37, "HSE06-D3(BJ)": 4.61}, "dipole_e_Å": -0.31}, {"state": "(GaF(CH₃)₂)₂", "formula": "Ga₂C₄H₁₂F₂", "bonded_neighbours_Å": {"Ga1": "C3 1.94, C7 1.94, F12 1.95, F2 1.95", "Ga11": "C13 1.94, C17 1.94, F2 1.95, F12 1.95"}, "bader_charges_e": {"Ga1": 1.56, "Ga11": 1.56, "F12": -0.78, "C17": -0.4}}, {"state": "Al(CH₃)₃", "formula": "AlC₃H₉", "bonded_neighbours_Å": {"Al1": "C2 1.95, C10 1.95, C6 1.95"}, "bader_charges_e": {"Al1": 2.35, "C10": -0.75}}, {"state": "AlF(CH₃)₂", "formula": "AlC₂H₆F", "bonded_neighbours_Å": {"Al1": "F2 1.66, C3 1.94, C7 1.94"}, "bader_charges_e": {"Al1": 2.41, "F2": -0.89, "C7": -0.77}}]}, "run_times": ["r²SCAN+rVV10 relaxation in our DFT code, with the learned potential PET-MAD choosing the steps, 15 runs (132 to 142 atoms): 33 to 250 s each on 16 vCPUs (AMD EPYC, AMD EPYC 9755).", "r²SCAN+rVV10 single point in our DFT code, with a search for lower electronic states, 15 runs (132 to 142 atoms): 56 to 253 s each on 16 vCPUs (AMD EPYC, AMD EPYC 9755, Intel Xeon).", "search for low forms with the learned potential PET-MAD and D3(BJ), 5 runs (132 to 142 atoms): 1,535 to 4,338 s each on 16 vCPUs (AMD EPYC, Intel Xeon).", "search for low forms with the learned potential PET-MAD and D3(BJ), 3 runs (132 to 136 atoms): 1,759 to 1,982 s each on 32 vCPUs (AMD EPYC, Intel Xeon).", "rev-vdW-DF2 single point in our DFT code, with a search for lower electronic states, 5 runs (132 to 142 atoms): 44 to 131 s each on 16 vCPUs (AMD EPYC, AMD EPYC 9755).", "RPBE single point in our DFT code, with a search for lower electronic states, 5 runs (132 to 142 atoms): 32 to 126 s each on 16 vCPUs (AMD EPYC, AMD EPYC 9755).", "HSE06-D3(BJ) single point in our DFT code, with a search for lower electronic states, 4 runs (132 to 139 atoms): 14 to 20 s each on one H200.", "ωB97M-V single point in our DFT code, with a search for lower electronic states, 4 runs (132 to 139 atoms): 28 to 46 s each on one H200.", "HSE06-D3(BJ) single point in our DFT code, with a search for lower electronic states (142 atoms): 21 s on one H100.", "ωB97M-V single point in our DFT code, with a search for lower electronic states (142 atoms): 44 s on one H100.", "search for a molecule's low forms with the learned potential OrbMol-v2, 7 runs (2 to 19 atoms): 12 to 72 s each on 8 vCPUs (AMD EPYC).", "r²SCAN+rVV10 relaxation of a molecule in our DFT code, with the learned potential OrbMol-v2 choosing the steps, 7 runs (2 to 20 atoms): 12 to 36 s each on 16 vCPUs (AMD EPYC).", "r²SCAN+rVV10 single point of a molecule in our DFT code, with a search for lower electronic states, 6 runs (2 to 13 atoms): 29 to 50 s each on 8 vCPUs (AMD EPYC).", "rev-vdW-DF2 single point of a molecule in our DFT code, with a search for lower electronic states, 6 runs (2 to 13 atoms): 18 to 47 s each on 8 vCPUs (AMD EPYC, Intel Xeon).", "RPBE single point of a molecule in our DFT code, with a search for lower electronic states, 6 runs (2 to 13 atoms): 9 to 20 s each on 8 vCPUs (AMD EPYC).", "HSE06-D3(BJ) single point of a molecule in our DFT code, with a search for lower electronic states, 6 runs (2 to 13 atoms): 19 to 41 s each on 8 vCPUs (AMD EPYC).", "ωB97M-V single point of a molecule in our DFT code, with a search for lower electronic states, 3 runs (2 to 5 atoms): 61 to 72 s each on 8 vCPUs (AMD EPYC).", "a run of our DFT code that needed more memory, 3 runs (10 to 13 atoms): 31 to 65 s each on 8 vCPUs (AMD EPYC).", "ωB97M-V single point of a molecule in our DFT code, with a search for lower electronic states, 4 runs (10 to 20 atoms): 19 to 20 s each on one H200.", "r²SCAN+rVV10 single point of a molecule in our DFT code, with a search for lower electronic states (20 atoms): 46 s on 16 vCPUs (AMD EPYC).", "rev-vdW-DF2 single point of a molecule in our DFT code, with a search for lower electronic states (20 atoms): 38 s on 16 vCPUs (AMD EPYC).", "RPBE single point of a molecule in our DFT code, with a search for lower electronic states (20 atoms): 16 s on 16 vCPUs (AMD EPYC).", "HSE06-D3(BJ) single point of a molecule in our DFT code, with a search for lower electronic states (20 atoms): 11 s on one H200."]}